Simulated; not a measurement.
{"formula": "C18H18AuN6NaO2S6", "space_group": "P-1", "property": "one free layer's structure and bands, and the energy to peel it off the crystal", "method": {"name": "r²SCAN+rVV10, with HSE06 for the gap that is marked so", "program": "dft", "known_error": "In our tests its exfoliation energies lay within the wide scatter of measurements for three crystals and 35% under the one measurement for a fourth, the gaps of 11 monolayers were on average a fifth narrower than tunnelling spectra give on a substrate (which itself narrows them), and the ionisation energies of three dichalcogenides were within 0.15 eV of the usual values on a substrate, so that with the narrow gaps their affinities came out 0.4 to 0.6 eV too large, while wide-gap BN's ionisation energy was 1.5 eV too small. Those tests were all without HSE06."}, "notes": ["Energies are for each Å² that the layer has in the crystal.", "Here k is in the reciprocal vectors of the layer's cell.", "The layer's other figures leave out spin–orbit coupling.", "The shortest contact between the crystal's layers is H–H.", "The layer was relaxed with about 14 Å of vacuum between its images, keeping its symmetry, and wasn't tested for distortions or unstable vibrations.", "The space group and the ground state are the bulk crystal's, as are the sizes of the errors in the later notes, though their warnings about the method hold for the layer too.", "The remaining notes are on the crystal's structure and ground state.", "In our tests on compounds of Rh, Ir, Pd, Pt or Au with oxygen or a halogen, the gap in r²SCAN+rVV10 was typically 30 to 50% narrower than HSE06's, which may itself be too wide."], "caution": "Some of these results are doubtful; see the notes after them.", "structure": {"free_layer": {"layer_group_in_its_standard_setting": "p-1", "cell": {"a": 7.873, "b": 8.017, "gamma": 98.58}, "columns": ["element", "x", "y", "height_Å"], "atoms": [["Na", 0.0, 0.0, 0.0], ["Au", 0.0, 0.5, 0.0], ["C", 0.7918, 0.7888, -4.623], ["C", 0.5793, 0.5497, -3.872], ["C", 0.6751, 0.1326, -2.796], ["C", 0.503, 0.0554, -2.725], ["C", 0.7639, 0.7139, -2.261], ["C", 0.7419, 0.2374, -1.767], ["C", 0.3996, 0.0866, -1.593], ["C", 0.6362, 0.2735, -0.667], ["C", 0.4678, 0.1966, -0.577], ["C", 0.5322, 0.8034, 0.577], ["C", 0.3638, 0.7265, 0.667], ["C", 0.6004, 0.9134, 1.593], ["C", 0.2581, 0.7626, 1.767], ["C", 0.2361, 0.2861, 2.261], ["C", 0.497, 0.9446, 2.725], ["C", 0.325, 0.8673, 2.796], ["C", 0.4207, 0.4503, 3.872], ["C", 0.2082, 0.2112, 4.623], ["O", 0.8732, 0.8295, -1.856], ["O", 0.1268, 0.1705, 1.856], ["N", 0.4167, 0.9486, -3.618], ["N", 0.7157, 0.685, -3.533], ["N", 0.2385, 0.0024, -1.646], ["N", 0.7615, 0.9976, 1.646], ["N", 0.2843, 0.315, 3.533], ["N", 0.5833, 0.0514, 3.618], ["H", 0.8497, 0.7112, -5.341], ["H", 0.693, 0.8478, -5.127], ["H", 0.6271, 0.4597, -4.544], ["H", 0.4747, 0.6018, -4.361], ["H", 0.8905, 0.885, -4.223], ["H", 0.7551, 0.1084, -3.63], ["H", 0.5303, 0.4839, -2.967], ["H", 0.6941, 0.6205, -1.575], ["H", 0.6121, 0.7802, -0.258], ["H", 0.3879, 0.2198, 0.258], ["H", 0.3059, 0.3795, 1.575], ["H", 0.4697, 0.5161, 2.967], ["H", 0.2449, 0.8916, 3.63], ["H", 0.1095, 0.115, 4.223], ["H", 0.5253, 0.3982, 4.361], ["H", 0.3729, 0.5403, 4.544], ["H", 0.307, 0.1522, 5.127], ["H", 0.1503, 0.2888, 5.341], ["S", 0.2252, 0.8961, -3.029], ["S", 0.9612, 0.3192, -1.822], ["S", 0.2862, 0.5815, -0.577], ["S", 0.7138, 0.4185, 0.577], ["S", 0.0388, 0.6808, 1.822], ["S", 0.7748, 0.1039, 3.029]], "relaxed_in": "r²SCAN+rVV10"}, "bulk_crystal": {"cell": {"a": 8.453, "b": 8.46, "c": 9.099, "alpha": 104, "beta": 95.68, "gamma": 101.73}, "sites": [["Na", "1a", 0, 0, 0], ["Au", "1b", 0, 0, 0.5], ["C", "2i", 0.0437, 0.5334, 0.7912], ["C", "2i", 0.0563, 0.3714, 0.7274], ["C", "2i", 0.1465, 0.6268, 0.9288], ["C", "2i", 0.1667, 0.2974, 0.8034], ["C", "2i", 0.2615, 0.5539, 0.0012], ["C", "2i", 0.2701, 0.3882, 0.9371], ["C", "2i", 0.2811, 0.2238, 0.3067], ["C", "2i", 0.4382, 0.7553, 0.7415], ["C", "2i", 0.4998, 0.2987, 0.5229], ["O", "2i", 0.2195, 0.1737, 0.17], ["N", "2i", 0.1565, 0.7876, 0.004], ["N", "2i", 0.3547, 0.6601, 0.1293], ["N", "2i", 0.4405, 0.2558, 0.36], ["H", "2i", 0.04, 0.4103, 0.2651], ["H", "2i", 0.2061, 0.2461, 0.3985], ["H", "2i", 0.3541, 0.3327, 0.9932], ["H", "2i", 0.3523, 0.6333, 0.7174], ["H", "2i", 0.3695, 0.8472, 0.7232], ["H", "2i", 0.3999, 0.3132, 0.5881], ["H", "2i", 0.4045, 0.5854, 0.4424], ["H", "2i", 0.447, 0.8001, 0.4497], ["H", "2i", 0.4992, 0.793, 0.8598], ["S", "2i", 0.0629, 0.7387, 0.4507], ["S", "2i", 0.1724, 0.0866, 0.7334], ["S", "2i", 0.2994, 0.8344, 0.151]], "relaxed_in": "r²SCAN+rVV10", "starting_structure": "a measured one from the Crystallography Open Database"}}, "values": {"exfoliation_energy_meV_per_Å2": null, "exfoliation_energy_without_relaxing_the_layer_meV_per_Å2": 16.6, "layer_band_gap_eV": null, "layer_spacing_in_the_crystal_Å": 8.17, "shortest_contact_between_layers_Å": 2.67}, "ground_state": {"method": "r²SCAN+rVV10", "program": "dft", "energy_above_hull_meV_per_atom": 202, "magnetic_order": "none"}, "notes_on_the_results": {"notes": ["The state of the free layer is in doubt, since its cell was still changing at our limit on its steps. So the relaxed layer's figures are unreliable, and none is given as a value. Its structure is given as its runs left it.", "The layer changes its shape when it's freed, with atoms moving by up to 2.4 Å.", "The layer's gap comes out indirect, with its valence top at Γ and its conduction bottom at a point near k = (0.18, 0.21), but by under 0.1 eV, too little for the method to settle.", "In HSE06, by the DFT code, at the same positions and without spin–orbit coupling, the layer's gap is 2.15 eV, direct or nearly so. The crystal's gap in HSE06 is 2.25 eV.", "In the DFT code's r²SCAN+rVV10, the layer's gap is 1.53 eV with spin–orbit coupling and 1.54 eV without."]}, "run_times": {"this_property": ["r²SCAN+rVV10 single point, 11 runs (52 atoms): from 13 s to 15 s (both of those: 36 k-points) on 16 vCPUs (AMD EPYC), summing to 2.6 min.", "r²SCAN+rVV10 relaxation in a fixed cell, 13 runs (52 atoms): from 37 s (9 k-points, cell with vacuum, 11 steps) to 99 s (9 k-points, cell with vacuum, 23 steps) on 16 vCPUs (AMD EPYC), summing to 12 min.", "r²SCAN+rVV10 single point with band energies, 4 runs (52 atoms, 9 k-points, cell with vacuum): from 34 s (bands at 45 k-points) to 51 s (bands at 55 k-points) on 16 vCPUs (AMD EPYC), summing to 2.8 min.", "HSE06 single point with band energies, 2 runs (52 atoms): 24 s (18 k-points, bands at 1 k-point) and 33 s (4 k-points, bands at 3 k-points, cell with vacuum) on 32 vCPUs (AMD EPYC).", "r²SCAN+rVV10+SOC single point with band energies (52 atoms, 9 k-points, bands at 13 k-points, cell with vacuum): 47 s on 16 vCPUs (AMD EPYC).", "Together these used 5.2 vCPU-hours."]}}